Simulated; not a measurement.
{"formula": "K3Y3TeS8", "space_group": "R-3m", "property": "orbital make-up of the electronic states", "method": {"name": "r²SCAN+rVV10, with Löwdin's projections of the states", "program": "our DFT code", "known_error": "In our tests on 61 crystals, our DFT code and VASP agreed within 0.05 eV on a centre and 1 point on a share nine times in ten, but another choice of orbitals often changes a share by 10 to 60% of itself, and typically moves a centre by 0.1 eV, or by 0.3 for an early metal's d and 0.7 for a metal's p."}, "notes": ["Our DFT code projects the states on free atoms' orbitals, made orthogonal by Löwdin's method, and our own script averages over energy, so counts and shares are approximate.", "A shell's centre is the mean energy of the middle 80% of its filled states, over all its element's atoms, and its marks are the means around their 10% and 90% points. Its count includes its share of the bonds, so a formally empty shell has one too.", "Energies are from the valence-band top, and states are counted down to −17 eV. A shell may have gaps between its marks, so its centre is a mean and needn't be a level. Weight in a distant band can pull a mark far out, and the centre too.", "The shares of the highest filled and the lowest empty state are means over any states that are degenerate with them. Those within 0.3 eV can differ, since a flatter band nearby can outweigh that state.", "The rest of the states lies in shells that aren't named, such as most elements' outer s, or in no orbital, as between the atoms. Most metals' empty p shells aren't projected on, so their neighbours' counts and shares take in part of that weight.", "The d shell of Y is wide enough to take in part of the neighbours' states, so its weight in the filled states can be too high.", "These states are calculated without spin–orbit coupling, which would split Te 5p.", "The remaining notes are on the crystal's structure and ground state.", "The gap in r²SCAN+rVV10 is typically 20 to 30% too narrow, by our tests."], "structure": {"cell": {"a": 7.959, "c": 22.087}, "sites": [["K", "9d", 0.5, 0, 0.5], ["Y", "9e", 0.5, 0, 0], ["Te", "3a", 0, 0, 0], ["S", "6c", 0, 0, 0.2658], ["S", "18h", 0.1627, 0.8373, 0.0666]], "relaxed_in": "r²SCAN+rVV10", "starting_structure": "a calculated one from the Alexandria database"}, "values": {"filled_shells": {"K 3p": {"electrons_per_atom": 6.0, "centre_eV": -13.06, "lower_mark_eV": -13.2, "upper_mark_eV": -12.7}, "Y 4d": {"electrons_per_atom": 1.7, "centre_eV": null, "lower_mark_eV": null, "upper_mark_eV": -1.2}, "Te 5s": {"electrons_per_atom": 2.0, "centre_eV": -10.82, "lower_mark_eV": -14.0, "upper_mark_eV": -1.5}, "Te 5p": {"electrons_per_atom": 2.9, "centre_eV": null, "lower_mark_eV": null, "upper_mark_eV": -3.7}, "S 3p": {"electrons_per_atom": 4.9, "centre_eV": -1.85, "lower_mark_eV": -3.6, "upper_mark_eV": -0.9}}, "shares_within_0.3_eV_of_the_valence_band_top_percent": {"S 3p": 73, "Te 5s": 15, "Y 4d": 10, "Te 5p": 1, "the rest": 1}, "shares_within_0.3_eV_of_the_conduction_band_bottom_percent": {"Te 5p": 44, "S 3p": 28, "Y 4d": 14, "the rest": 14}, "shares_of_the_highest_filled_state_percent": {"S 3p": 75, "Te 5s": 15, "Y 4d": 9, "the rest": 1}, "shares_of_the_lowest_empty_state_percent": {"Te 5p": 46, "S 3p": 21, "Y 4d": 18, "the rest": 15}}, "ground_state": {"method": "r²SCAN+rVV10", "program": "our DFT code", "energy_above_hull_meV_per_atom": 12, "magnetic_order": "none"}, "notes_on_the_results": {"notes": ["Part of Y 4d lies far down, among the s bands, which pull its lower mark down to −11.7 eV, and can pull its centre too, which comes out at −3.30 eV, so neither is given as a value.", "Part of Te 5p lies far down, among the s bands, which pull its lower mark down to −11.7 eV, and can pull its centre too, which comes out at −5.01 eV, so neither is given as a value.", "The highest energy at which K 3p holds most of the states is −12.93 eV, and the next band begins 0.70 eV above that."]}, "run_times": {"this_property": ["Our DFT code, r²SCAN+rVV10 single point with density of states (15 atoms, 4×4×4 k-mesh, 9×9×9 k-mesh for the density of states): 47 s on 16 vCPUs (Intel Xeon)."]}}